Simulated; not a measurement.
{"material": "amorphous P₀.₉Y₀.₁O₂.₄ on GaN", "family": "amorphous insulators on GaN and silicon carbide", "design": {"channel": "GaN", "host": "P", "guest": "Y", "share": 0.1, "nitrogen": 0}, "what": "one periodic stack of amorphous P₀.₉Y₀.₁O₂.₄ and GaN(0001), with two interfaces", "formula": "Ga120Y3H18N120O86P29", "method": "Quenched from the melt with the learned potential PET-MAD, and partly relaxed in r²SCAN with the channel's inner planes held. The barriers use this stack's line-up, HSE06 edges for the channel, and dielectric-dependent PBE0 edges for the vibrating glass. The channel is two mirrored halves, whose backs are capped with hydrogen and face each other across a gap.", "check_against_measurements": {"summary": "Barriers for holes were compared with 18 photoemission values from three groups, mostly of simple oxides on GaN. A change of insulator within one group's values was 0.63 eV off, against 1.03 eV for predicting no change, but among the metal oxides alone it was hardly better than predicting no change. Barriers for electrons failed the same check (1.6 eV off, no better than no change), and oxynitrides, the interface's own dipole and the other properties are unchecked.", "properties": {"barrier for holes": {"bar": "missed, with an error in a change of 0.63 eV, where 0.5 was allowed and predicting no change gives 1.03", "least_change_taken_as_resolved": "0.65 eV"}}, "failed": {"barrier for electrons": "an error in a change of 1.63 eV, against a bar of 0.50 and 1.60 for predicting no change"}}, "known_limit": "Against 12 measured cases on GaN and SiC, ten of this method's conduction edges were within about 0.8 eV, as often high as low. MgO's was about 3 eV too low, and that of an oxide of Al and Ti 1.5 eV too high. So a change in the barrier for electrons between insulators was no better than predicting none.", "caveats": ["By our own rule, a cell is partly crystallised if its cations' strongest Bragg peak is over half a perfect crystal's. Glassy ones have 0.15 to 0.4 of it, and some lie between.", "The hybrid's gaps of these glasses can miss those of real films by about 2 eV either way. Silica's is 9.9 eV against a measured 8.9 (Afanas'ev and Stesmans, 2000), and MgO's barriers on GaN are 2.3 eV for holes and 0.1 for electrons, against a measured 1.2 and 2.8 (Supardan and colleagues, 2019)."], "quench_ps": 13.8, "partly_crystallised": false, "strongest_bragg_peak_of_the_cations": 0.269, "barriers_ev": {"electrons": 5.016, "holes": 0.87}, "r2scan_gap_at_one_k_point_ev": 0.133, "largest_force_left_ev_angstrom": 0.135, "structure_from_learned_potential": {"lattice_angstrom": [[9.567, 5.524, 0.0], [-9.567, 5.524, 0.0], [0.0, 0.0, 49.957]], "sites_fractional": [["Ga", 0.002, 0.4984, 0.557], ["Ga", 0.1724, 0.8333, 0.5601], ["Ga", 0.0044, 0.0054, 0.5598], ["Ga", 0.1682, 0.3354, 0.5596], ["Ga", 0.3425, 0.6677, 0.5621], ["Ga", 0.3418, 0.1671, 0.5637], ["Ga", 0.505, 0.5017, 0.56], ["Ga", 0.6703, 0.8339, 0.5601], ["Ga", 0.5054, 0.9998, 0.5611], ["Ga", 0.6611, 0.3255, 0.5666], ["Ga", 0.8404, 0.6657, 0.56], ["Ga", 0.8385, 0.171, 0.5601], ["N", 0.1734, 0.6664, 0.5492], ["N", 0.3368, 0.0004, 0.549], ["N", 0.173, 0.1701, 0.5485], ["N", 0.3367, 0.5005, 0.5484], ["N", 0.5034, 0.8327, 0.5479], ["N", 0.5036, 0.3347, 0.55], ["N", 0.6751, 0.6681, 0.5481], ["N", 0.8356, 0.0018, 0.5489], ["N", 0.6713, 0.1695, 0.5493], ["N", 0.831, 0.4944, 0.5484], ["N", 0.006, 0.8369, 0.5491], ["N", 0.003, 0.3338, 0.5463], ["Ga", 0.1687, 0.6671, 0.5093], ["Ga", 0.3343, 0.0012, 0.5098], ["Ga", 0.1685, 0.1677, 0.5096], ["Ga", 0.3337, 0.5003, 0.5094], ["Ga", 0.5001, 0.8334, 0.5093], ["Ga", 0.5009, 0.3329, 0.5104], ["Ga", 0.6677, 0.6667, 0.5091], ["Ga", 0.8332, 0.0003, 0.5093], ["Ga", 0.6673, 0.1683, 0.5102], ["Ga", 0.831, 0.4979, 0.5095], ["Ga", 0.0007, 0.8338, 0.5093], ["Ga", 0.0002, 0.3327, 0.5081], ["N", 0.0, 0.5, 0.4968], ["N", 0.1667, 0.8333, 0.4968], ["N", 0.0, 0.0, 0.4968], ["N", 0.1667, 0.3333, 0.4968], ["N", 0.3333, 0.6667, 0.4968], ["N", 0.3333, 0.1667, 0.4968], ["N", 0.5, 0.5, 0.4968], ["N", 0.6667, 0.8333, 0.4968], ["N", 0.5, 0.0, 0.4968], ["N", 0.6667, 0.3333, 0.4968], ["N", 0.8333, 0.6667, 0.4968], ["N", 0.8333, 0.1667, 0.4968], ["Ga", 0.0, 0.5, 0.4577], ["Ga", 0.1667, 0.8333, 0.4577], ["Ga", 0.0, 0.0, 0.4577], ["Ga", 0.1667, 0.3333, 0.4577], ["Ga", 0.3333, 0.6667, 0.4577], ["Ga", 0.3333, 0.1667, 0.4577], ["Ga", 0.5, 0.5, 0.4577], ["Ga", 0.6667, 0.8333, 0.4577], ["Ga", 0.5, 0.0, 0.4577], ["Ga", 0.6667, 0.3333, 0.4577], ["Ga", 0.8333, 0.6667, 0.4577], ["Ga", 0.8333, 0.1667, 0.4577], ["N", 0.1667, 0.6667, 0.4448], ["N", 0.3333, 1.0, 0.4448], ["N", 0.1667, 0.1667, 0.4448], ["N", 0.3333, 0.5, 0.4448], ["N", 0.5, 0.8333, 0.4448], ["N", 0.5, 0.3333, 0.4448], ["N", 0.6667, 0.6667, 0.4448], ["N", 0.8333, 1.0, 0.4448], ["N", 0.6667, 0.1667, 0.4448], ["N", 0.8333, 0.5, 0.4448], ["N", 0.0, 0.8333, 0.4448], ["N", 1.0, 0.3333, 0.4448], ["Ga", 0.1667, 0.6667, 0.4057], ["Ga", 0.3333, 1.0, 0.4057], ["Ga", 0.1667, 0.1667, 0.4057], ["Ga", 0.3333, 0.5, 0.4057], ["Ga", 0.5, 0.8333, 0.4057], ["Ga", 0.5, 0.3333, 0.4057], ["Ga", 0.6667, 0.6667, 0.4057], ["Ga", 0.8333, 1.0, 0.4057], ["Ga", 0.6667, 0.1667, 0.4057], ["Ga", 0.8333, 0.5, 0.4057], ["Ga", 0.0, 0.8333, 0.4057], ["Ga", 1.0, 0.3333, 0.4057], ["N", 0.0, 0.5, 0.3929], ["N", 0.1667, 0.8333, 0.3929], ["N", 0.0, 0.0, 0.3929], ["N", 0.1667, 0.3333, 0.3929], ["N", 0.3333, 0.6667, 0.3929], ["N", 0.3333, 0.1667, 0.3929], ["N", 0.5, 0.5, 0.3929], ["N", 0.6667, 0.8333, 0.3929], ["N", 0.5, 0.0, 0.3929], ["N", 0.6667, 0.3333, 0.3929], ["N", 0.8333, 0.6667, 0.3929], ["N", 0.8333, 0.1667, 0.3929], ["Ga", 0.0, 0.5, 0.3537], ["Ga", 0.1667, 0.8333, 0.3537], ["Ga", 0.0, 0.0, 0.3537], ["Ga", 0.1667, 0.3333, 0.3537], ["Ga", 0.3333, 0.6667, 0.3537], ["Ga", 0.3333, 0.1667, 0.3537], ["Ga", 0.5, 0.5, 0.3537], ["Ga", 0.6667, 0.8333, 0.3537], ["Ga", 0.5, 0.0, 0.3537], ["Ga", 0.6667, 0.3333, 0.3537], ["Ga", 0.8333, 0.6667, 0.3537], ["Ga", 0.8333, 0.1667, 0.3537], ["N", 0.1667, 0.6667, 0.3409], ["N", 0.3333, 1.0, 0.3409], ["N", 0.1667, 0.1667, 0.3409], ["N", 0.3333, 0.5, 0.3409], ["N", 0.5, 0.8333, 0.3409], ["N", 0.5, 0.3333, 0.3409], ["N", 0.6667, 0.6667, 0.3409], ["N", 0.8333, 1.0, 0.3409], ["N", 0.6667, 0.1667, 0.3409], ["N", 0.8333, 0.5, 0.3409], ["N", 0.0, 0.8333, 0.3409], ["N", 1.0, 0.3333, 0.3409], ["H", 0.3333, 1.0, 0.3205], ["H", 0.1667, 0.1667, 0.3205], ["H", 0.3333, 0.5, 0.3205], ["H", 0.5, 0.8333, 0.3205], ["H", 0.6667, 0.6667, 0.3205], ["H", 0.6667, 0.1667, 0.3205], ["H", 0.8333, 0.5, 0.3205], ["H", 0.0, 0.8333, 0.3205], ["H", 1.0, 0.3333, 0.3205], ["Ga", 0.0019, 0.5021, 0.9988], ["Ga", 0.1683, 0.8319, 0.0008], ["Ga", 0.9997, 0.9966, 0.0005], ["Ga", 0.1719, 0.3355, 0.9985], ["Ga", 0.3302, 0.6671, 0.0007], ["Ga", 0.3335, 0.1696, 0.0005], ["Ga", 0.5005, 0.501, 0.0027], ["Ga", 0.6656, 0.8341, 0.0034], ["Ga", 0.5006, 0.0004, 0.0013], ["Ga", 0.6633, 0.3336, 0.0012], ["Ga", 0.8345, 0.6706, 0.9993], ["Ga", 0.8345, 0.1709, 0.9955], ["N", 0.1654, 0.6658, 0.0145], ["N", 0.3346, 0.0033, 0.0122], ["N", 0.1644, 0.166, 0.0123], ["N", 0.3333, 0.5019, 0.0131], ["N", 0.4973, 0.833, 0.0135], ["N", 0.499, 0.3335, 0.0143], ["N", 0.6681, 0.6668, 0.0133], ["N", 0.8352, 0.0026, 0.0129], ["N", 0.6695, 0.1677, 0.0121], ["N", 0.8333, 0.5022, 0.0113], ["N", 0.0007, 0.8307, 0.0133], ["N", 0.0027, 0.333, 0.0102], ["Ga", 0.1663, 0.6663, 0.0525], ["Ga", 0.3333, 0.0005, 0.0519], ["Ga", 0.1662, 0.1668, 0.0517], ["Ga", 0.3325, 0.5001, 0.0521], ["Ga", 0.4988, 0.8328, 0.0525], ["Ga", 0.4999, 0.3329, 0.0528], ["Ga", 0.6675, 0.6664, 0.0525], ["Ga", 0.8346, 0.0017, 0.0519], ["Ga", 0.6683, 0.1669, 0.0516], ["Ga", 0.8343, 0.501, 0.0514], ["Ga", 0.0001, 0.8327, 0.0522], ["Ga", 0.0002, 0.3328, 0.0506], ["N", 0.0, 0.5, 0.0648], ["N", 0.1667, 0.8333, 0.0648], ["N", 0.0, 0.0, 0.0648], ["N", 0.1667, 0.3333, 0.0648], ["N", 0.3333, 0.6667, 0.0648], ["N", 0.3333, 0.1667, 0.0648], ["N", 0.5, 0.5, 0.0648], ["N", 0.6667, 0.8333, 0.0648], ["N", 0.5, 0.0, 0.0648], ["N", 0.6667, 0.3333, 0.0648], ["N", 0.8333, 0.6667, 0.0648], ["N", 0.8333, 0.1667, 0.0648], ["Ga", 0.0, 0.5, 0.104], ["Ga", 0.1667, 0.8333, 0.104], ["Ga", 0.0, 0.0, 0.104], ["Ga", 0.1667, 0.3333, 0.104], ["Ga", 0.3333, 0.6667, 0.104], ["Ga", 0.3333, 0.1667, 0.104], ["Ga", 0.5, 0.5, 0.104], ["Ga", 0.6667, 0.8333, 0.104], ["Ga", 0.5, 0.0, 0.104], ["Ga", 0.6667, 0.3333, 0.104], ["Ga", 0.8333, 0.6667, 0.104], ["Ga", 0.8333, 0.1667, 0.104], ["N", 0.1667, 0.6667, 0.1168], ["N", 0.3333, 1.0, 0.1168], ["N", 0.1667, 0.1667, 0.1168], ["N", 0.3333, 0.5, 0.1168], ["N", 0.5, 0.8333, 0.1168], ["N", 0.5, 0.3333, 0.1168], ["N", 0.6667, 0.6667, 0.1168], ["N", 0.8333, 1.0, 0.1168], ["N", 0.6667, 0.1667, 0.1168], ["N", 0.8333, 0.5, 0.1168], ["N", 0.0, 0.8333, 0.1168], ["N", 1.0, 0.3333, 0.1168], ["Ga", 0.1667, 0.6667, 0.156], ["Ga", 0.3333, 1.0, 0.156], ["Ga", 0.1667, 0.1667, 0.156], ["Ga", 0.3333, 0.5, 0.156], ["Ga", 0.5, 0.8333, 0.156], ["Ga", 0.5, 0.3333, 0.156], ["Ga", 0.6667, 0.6667, 0.156], ["Ga", 0.8333, 1.0, 0.156], ["Ga", 0.6667, 0.1667, 0.156], ["Ga", 0.8333, 0.5, 0.156], ["Ga", 0.0, 0.8333, 0.156], ["Ga", 1.0, 0.3333, 0.156], ["N", 0.0, 0.5, 0.1688], ["N", 0.1667, 0.8333, 0.1688], ["N", 0.0, 0.0, 0.1688], ["N", 0.1667, 0.3333, 0.1688], ["N", 0.3333, 0.6667, 0.1688], ["N", 0.3333, 0.1667, 0.1688], ["N", 0.5, 0.5, 0.1688], ["N", 0.6667, 0.8333, 0.1688], ["N", 0.5, 0.0, 0.1688], ["N", 0.6667, 0.3333, 0.1688], ["N", 0.8333, 0.6667, 0.1688], ["N", 0.8333, 0.1667, 0.1688], ["Ga", 0.0, 0.5, 0.208], ["Ga", 0.1667, 0.8333, 0.208], ["Ga", 0.0, 0.0, 0.208], ["Ga", 0.1667, 0.3333, 0.208], ["Ga", 0.3333, 0.6667, 0.208], ["Ga", 0.3333, 0.1667, 0.208], ["Ga", 0.5, 0.5, 0.208], ["Ga", 0.6667, 0.8333, 0.208], ["Ga", 0.5, 0.0, 0.208], ["Ga", 0.6667, 0.3333, 0.208], ["Ga", 0.8333, 0.6667, 0.208], ["Ga", 0.8333, 0.1667, 0.208], ["N", 0.1667, 0.6667, 0.2208], ["N", 0.3333, 1.0, 0.2208], ["N", 0.1667, 0.1667, 0.2208], ["N", 0.3333, 0.5, 0.2208], ["N", 0.5, 0.8333, 0.2208], ["N", 0.5, 0.3333, 0.2208], ["N", 0.6667, 0.6667, 0.2208], ["N", 0.8333, 1.0, 0.2208], ["N", 0.6667, 0.1667, 0.2208], ["N", 0.8333, 0.5, 0.2208], ["N", 0.0, 0.8333, 0.2208], ["N", 1.0, 0.3333, 0.2208], ["H", 0.3333, 1.0, 0.2412], ["H", 0.1667, 0.1667, 0.2412], ["H", 0.3333, 0.5, 0.2412], ["H", 0.5, 0.8333, 0.2412], ["H", 0.6667, 0.6667, 0.2412], ["H", 0.6667, 0.1667, 0.2412], ["H", 0.8333, 0.5, 0.2412], ["H", 0.0, 0.8333, 0.2412], ["H", 1.0, 0.3333, 0.2412], ["O", 0.8718, 0.2161, 0.5964], ["Y", 0.1056, 0.4105, 0.7113], ["O", 0.6594, 0.1054, 0.7802], ["O", 0.0417, 0.5597, 0.9637], ["O", 0.827, 0.3076, 0.8119], ["O", 0.6525, 0.1861, 0.9284], ["O", 0.5965, 0.7127, 0.7286], ["O", 0.9947, 0.4887, 0.5967], ["O", 0.2066, 0.8217, 0.597], ["O", 0.5274, 0.9754, 0.5972], ["O", 0.2656, 0.153, 0.5985], ["O", 0.3528, 0.4715, 0.8145], ["O", 0.5283, 0.4807, 0.7062], ["P", 0.7405, 0.3258, 0.9459], ["O", 0.1691, 0.7672, 0.6457], ["Y", 0.2983, 0.7956, 0.8881], ["O", 0.402, 0.4362, 0.7659], ["O", 0.4966, 0.9059, 0.749], ["P", 0.9387, 0.7468, 0.7063], ["O", 0.0034, 0.3519, 0.6388], ["O", 0.7867, 0.4403, 0.9255], ["O", 0.6153, 0.9079, 0.8188], ["O", 0.1956, 0.0773, 0.6779], ["O", 0.8238, 0.7003, 0.9609], ["P", 0.4843, 0.5997, 0.7137], ["P", 0.1142, 0.1424, 0.6701], ["P", 0.5279, 0.0928, 0.6144], ["O", 0.46, 0.1541, 0.8321], ["O", 0.7401, 0.4113, 0.6022], ["O", 0.4916, 0.5948, 0.8546], ["O", 0.4771, 0.6523, 0.6828], ["P", 0.7496, 0.9447, 0.9483], ["P", 0.4781, 0.2961, 0.8223], ["O", 0.9494, 0.0264, 0.6664], ["P", 0.567, 0.7647, 0.6623], ["O", 0.0014, 0.0276, 0.5972], ["O", 0.5779, 0.0415, 0.857], ["O", 0.657, 0.1487, 0.731], ["O", 0.5546, 0.2341, 0.8795], ["P", 0.8355, 0.9399, 0.6883], ["O", 0.2215, 0.3479, 0.9616], ["P", 0.4806, 0.11, 0.8626], ["O", 0.8777, 0.3613, 0.7143], ["P", 0.5443, 0.0517, 0.756], ["O", 0.6215, 0.8419, 0.8677], ["O", 0.9098, 0.6661, 0.5957], ["O", 0.3907, 0.7933, 0.8485], ["P", 0.5576, 0.0272, 0.9348], ["O", 0.0533, 0.7632, 0.7226], ["P", 0.7976, 0.244, 0.7858], ["O", 0.3359, 0.9915, 0.8695], ["P", 0.3537, 0.3447, 0.9528], ["O", 0.8438, 0.0809, 0.9622], ["O", 0.2336, 0.4087, 0.8609], ["P", 0.8828, 0.5296, 0.6085], ["O", 0.0789, 0.5696, 0.6782], ["O", 0.3441, 0.2101, 0.9641], ["O", 0.1183, 0.9424, 0.6273], ["O", 0.69, 0.4443, 0.675], ["P", 0.525, 0.6659, 0.6069], ["O", 0.0195, 0.9549, 0.9646], ["O", 0.1781, 0.6828, 0.9231], ["O", 0.5064, 0.1815, 0.5918], ["Y", 0.6324, 0.5175, 0.9274], ["P", 0.9329, 0.8369, 0.9447], ["O", 0.3309, 0.5213, 0.7187], ["P", 0.7545, 0.3073, 0.7322], ["O", 0.1572, 0.2867, 0.7868], ["O", 0.8371, 0.3063, 0.9645], ["O", 0.6506, 0.8248, 0.9662], ["O", 0.0968, 0.4413, 0.7567], ["P", 0.0633, 0.2951, 0.7631], ["O", 0.3691, 0.0027, 0.6303], ["O", 0.6289, 0.6561, 0.897], ["O", 0.9127, 0.8732, 0.7045], ["O", 0.4375, 0.9599, 0.9166], ["P", 0.3607, 0.4505, 0.846], ["O", 0.5363, 0.8735, 0.6552], ["O", 0.1282, 0.2731, 0.6812], ["O", 0.9241, 0.5599, 0.6387], ["O", 0.4509, 0.1092, 0.7604], ["O", 0.3992, 0.3659, 0.9239], ["P", 0.0346, 0.6476, 0.6613], ["O", 0.6568, 0.7961, 0.5965], ["O", 0.4226, 0.3481, 0.8474], ["O", 0.3916, 0.6674, 0.5985], ["P", 0.5358, 0.6927, 0.8806], ["O", 0.1365, 0.1751, 0.637], ["P", 0.1796, 0.6832, 0.953], ["O", 0.345, 0.2485, 0.8028], ["O", 0.3058, 0.6712, 0.964], ["O", 0.7261, 0.8125, 0.6699], ["O", 0.1359, 0.3614, 0.5956], ["O", 0.9628, 0.7237, 0.6743], ["P", 0.3233, 0.3678, 0.7897], ["O", 0.4865, 0.4815, 0.9653], ["O", 0.5287, 0.0097, 0.9643], ["O", 0.9956, 0.8056, 0.9221], ["P", 0.6652, 0.4754, 0.702], ["O", 0.7897, 0.623, 0.7126], ["O", 0.072, 0.2269, 0.7377], ["P", 0.2223, 0.8857, 0.6243], ["O", 0.6312, 0.1672, 0.6348], ["O", 0.1929, 0.8209, 0.9645], ["P", 0.0015, 0.333, 0.6101], ["O", 0.6338, 0.3421, 0.9639], ["O", 0.5173, 0.5307, 0.5967], ["P", 0.1319, 0.0814, 0.6142], ["O", 0.5429, 0.6598, 0.6376], ["O", 0.6602, 0.375, 0.7252], ["O", 0.832, 0.8931, 0.9312], ["O", 0.7959, 0.3469, 0.7623], ["O", 0.6088, 0.4004, 0.8107], ["O", 0.7855, 0.0152, 0.7039], ["P", 0.5455, 0.8931, 0.8441], ["O", 0.6581, 0.9662, 0.9269], ["O", 0.9108, 0.2045, 0.7751], ["O", 0.4136, 0.6806, 0.8958]]}, "structure_after_r2scan": {"lattice_angstrom": [[9.567, 5.524, 0.0], [-9.567, 5.524, 0.0], [0.0, 0.0, 49.957]], "sites_fractional": [["Ga", 0.9994, 0.4993, 0.5576], ["Ga", 0.1695, 0.8338, 0.5606], ["Ga", 0.0021, 0.0054, 0.5602], ["Ga", 0.1659, 0.3361, 0.5603], ["Ga", 0.3396, 0.6679, 0.5621], ["Ga", 0.3397, 0.1667, 0.5655], ["Ga", 0.5025, 0.5022, 0.5603], ["Ga", 0.6681, 0.8342, 0.5602], ["Ga", 0.5013, 0.9984, 0.5614], ["Ga", 0.6572, 0.3246, 0.5667], ["Ga", 0.8374, 0.6658, 0.5601], ["Ga", 0.8363, 0.1712, 0.5606], ["N", 0.171, 0.6671, 0.5494], ["N", 0.3337, 0.0006, 0.5492], ["N", 0.1712, 0.1708, 0.5491], ["N", 0.3341, 0.5005, 0.5485], ["N", 0.5013, 0.833, 0.5478], ["N", 0.5004, 0.3344, 0.5504], ["N", 0.6727, 0.6684, 0.5481], ["N", 0.8336, 0.0023, 0.5489], ["N", 0.6681, 0.1687, 0.5497], ["N", 0.8292, 0.4951, 0.5484], ["N", 0.0034, 0.8368, 0.5492], ["N", 0.0009, 0.3347, 0.5466], ["Ga", 0.1684, 0.6672, 0.5095], ["Ga", 0.3338, 0.0013, 0.51], ["Ga", 0.1685, 0.1679, 0.51], ["Ga", 0.3333, 0.5001, 0.5095], ["Ga", 0.4999, 0.8335, 0.5093], ["Ga", 0.5003, 0.3326, 0.5107], ["Ga", 0.6675, 0.6667, 0.5092], ["Ga", 0.8331, 0.0004, 0.5094], ["Ga", 0.6669, 0.1681, 0.5103], ["Ga", 0.8309, 0.4981, 0.5096], ["Ga", 0.0005, 0.8339, 0.5095], ["Ga", 0.0002, 0.3329, 0.5084], ["N", 0.0, 0.5, 0.4968], ["N", 0.1667, 0.8333, 0.4968], ["N", 0.0, 0.0, 0.4968], ["N", 0.1667, 0.3333, 0.4968], ["N", 0.3333, 0.6667, 0.4968], ["N", 0.3333, 0.1667, 0.4968], ["N", 0.5, 0.5, 0.4968], ["N", 0.6667, 0.8333, 0.4968], ["N", 0.5, 0.0, 0.4968], ["N", 0.6667, 0.3333, 0.4968], ["N", 0.8333, 0.6667, 0.4968], ["N", 0.8333, 0.1667, 0.4968], ["Ga", 0.0, 0.5, 0.4577], ["Ga", 0.1667, 0.8333, 0.4577], ["Ga", 0.0, 0.0, 0.4577], ["Ga", 0.1667, 0.3333, 0.4577], ["Ga", 0.3333, 0.6667, 0.4577], ["Ga", 0.3333, 0.1667, 0.4577], ["Ga", 0.5, 0.5, 0.4577], ["Ga", 0.6667, 0.8333, 0.4577], ["Ga", 0.5, 0.0, 0.4577], ["Ga", 0.6667, 0.3333, 0.4577], ["Ga", 0.8333, 0.6667, 0.4577], ["Ga", 0.8333, 0.1667, 0.4577], ["N", 0.1667, 0.6667, 0.4448], ["N", 0.3333, 1.0, 0.4448], ["N", 0.1667, 0.1667, 0.4448], ["N", 0.3333, 0.5, 0.4448], ["N", 0.5, 0.8333, 0.4448], ["N", 0.5, 0.3333, 0.4448], ["N", 0.6667, 0.6667, 0.4448], ["N", 0.8333, 1.0, 0.4448], ["N", 0.6667, 0.1667, 0.4448], ["N", 0.8333, 0.5, 0.4448], ["N", 0.0, 0.8333, 0.4448], ["N", 1.0, 0.3333, 0.4448], ["Ga", 0.1667, 0.6667, 0.4057], ["Ga", 0.3333, 1.0, 0.4057], ["Ga", 0.1667, 0.1667, 0.4057], ["Ga", 0.3333, 0.5, 0.4057], ["Ga", 0.5, 0.8333, 0.4057], ["Ga", 0.5, 0.3333, 0.4057], ["Ga", 0.6667, 0.6667, 0.4057], ["Ga", 0.8333, 1.0, 0.4057], ["Ga", 0.6667, 0.1667, 0.4057], ["Ga", 0.8333, 0.5, 0.4057], ["Ga", 0.0, 0.8333, 0.4057], ["Ga", 1.0, 0.3333, 0.4057], ["N", 0.0, 0.5, 0.3929], ["N", 0.1667, 0.8333, 0.3929], ["N", 0.0, 0.0, 0.3929], ["N", 0.1667, 0.3333, 0.3929], ["N", 0.3333, 0.6667, 0.3929], ["N", 0.3333, 0.1667, 0.3929], ["N", 0.5, 0.5, 0.3929], ["N", 0.6667, 0.8333, 0.3929], ["N", 0.5, 0.0, 0.3929], ["N", 0.6667, 0.3333, 0.3929], ["N", 0.8333, 0.6667, 0.3929], ["N", 0.8333, 0.1667, 0.3929], ["Ga", 0.0, 0.5, 0.3537], ["Ga", 0.1667, 0.8333, 0.3537], ["Ga", 0.0, 0.0, 0.3537], ["Ga", 0.1667, 0.3333, 0.3537], ["Ga", 0.3333, 0.6667, 0.3537], ["Ga", 0.3333, 0.1667, 0.3537], ["Ga", 0.5, 0.5, 0.3537], ["Ga", 0.6667, 0.8333, 0.3537], ["Ga", 0.5, 0.0, 0.3537], ["Ga", 0.6667, 0.3333, 0.3537], ["Ga", 0.8333, 0.6667, 0.3537], ["Ga", 0.8333, 0.1667, 0.3537], ["N", 0.1667, 0.6667, 0.3409], ["N", 0.3333, 1.0, 0.3409], ["N", 0.1667, 0.1667, 0.3409], ["N", 0.3333, 0.5, 0.3409], ["N", 0.5, 0.8333, 0.3409], ["N", 0.5, 0.3333, 0.3409], ["N", 0.6667, 0.6667, 0.3409], ["N", 0.8333, 1.0, 0.3409], ["N", 0.6667, 0.1667, 0.3409], ["N", 0.8333, 0.5, 0.3409], ["N", 0.0, 0.8333, 0.3409], ["N", 1.0, 0.3333, 0.3409], ["H", 0.3333, 1.0, 0.3205], ["H", 0.1667, 0.1667, 0.3205], ["H", 0.3333, 0.5, 0.3205], ["H", 0.5, 0.8333, 0.3205], ["H", 0.6667, 0.6667, 0.3205], ["H", 0.6667, 0.1667, 0.3205], ["H", 0.8333, 0.5, 0.3205], ["H", 0.0, 0.8333, 0.3205], ["H", 1.0, 0.3333, 0.3205], ["Ga", 0.9991, 0.5008, 0.9996], ["Ga", 0.1686, 0.8321, 0.0013], ["Ga", 0.0019, 0.9987, 0.0004], ["Ga", 0.1698, 0.3349, 0.999], ["Ga", 0.3297, 0.6661, 0.0007], ["Ga", 0.333, 0.1699, 0.0002], ["Ga", 0.4997, 0.4993, 0.0011], ["Ga", 0.6657, 0.8329, 0.0029], ["Ga", 0.5009, 0.0002, 0.0012], ["Ga", 0.6616, 0.3309, 0.0018], ["Ga", 0.8378, 0.6733, 0.9986], ["Ga", 0.8324, 0.1685, 0.9955], ["N", 0.1654, 0.6653, 0.0149], ["N", 0.3354, 0.0039, 0.0123], ["N", 0.1649, 0.167, 0.013], ["N", 0.3336, 0.5018, 0.0131], ["N", 0.4975, 0.8324, 0.0134], ["N", 0.4978, 0.3334, 0.0145], ["N", 0.668, 0.6651, 0.0126], ["N", 0.8353, 0.0016, 0.0128], ["N", 0.6697, 0.1659, 0.0126], ["N", 0.8313, 0.502, 0.0115], ["N", 0.0025, 0.8329, 0.0136], ["N", 0.9997, 0.3315, 0.0104], ["Ga", 0.1665, 0.6664, 0.0526], ["Ga", 0.3336, 0.0009, 0.0518], ["Ga", 0.1662, 0.1668, 0.0517], ["Ga", 0.333, 0.5002, 0.0519], ["Ga", 0.4989, 0.8327, 0.0523], ["Ga", 0.4994, 0.3332, 0.0526], ["Ga", 0.6672, 0.6658, 0.0519], ["Ga", 0.8346, 0.0015, 0.0516], ["Ga", 0.6683, 0.1664, 0.0516], ["Ga", 0.8337, 0.5013, 0.0512], ["Ga", 0.0001, 0.8331, 0.0521], ["Ga", 0.9997, 0.3324, 0.0506], ["N", 0.0, 0.5, 0.0648], ["N", 0.1667, 0.8333, 0.0648], ["N", 0.0, 0.0, 0.0648], ["N", 0.1667, 0.3333, 0.0648], ["N", 0.3333, 0.6667, 0.0648], ["N", 0.3333, 0.1667, 0.0648], ["N", 0.5, 0.5, 0.0648], ["N", 0.6667, 0.8333, 0.0648], ["N", 0.5, 0.0, 0.0648], ["N", 0.6667, 0.3333, 0.0648], ["N", 0.8333, 0.6667, 0.0648], ["N", 0.8333, 0.1667, 0.0648], ["Ga", 0.0, 0.5, 0.104], ["Ga", 0.1667, 0.8333, 0.104], ["Ga", 0.0, 0.0, 0.104], ["Ga", 0.1667, 0.3333, 0.104], ["Ga", 0.3333, 0.6667, 0.104], ["Ga", 0.3333, 0.1667, 0.104], ["Ga", 0.5, 0.5, 0.104], ["Ga", 0.6667, 0.8333, 0.104], ["Ga", 0.5, 0.0, 0.104], ["Ga", 0.6667, 0.3333, 0.104], ["Ga", 0.8333, 0.6667, 0.104], ["Ga", 0.8333, 0.1667, 0.104], ["N", 0.1667, 0.6667, 0.1168], ["N", 0.3333, 1.0, 0.1168], ["N", 0.1667, 0.1667, 0.1168], ["N", 0.3333, 0.5, 0.1168], ["N", 0.5, 0.8333, 0.1168], ["N", 0.5, 0.3333, 0.1168], ["N", 0.6667, 0.6667, 0.1168], ["N", 0.8333, 1.0, 0.1168], ["N", 0.6667, 0.1667, 0.1168], ["N", 0.8333, 0.5, 0.1168], ["N", 0.0, 0.8333, 0.1168], ["N", 1.0, 0.3333, 0.1168], ["Ga", 0.1667, 0.6667, 0.156], ["Ga", 0.3333, 1.0, 0.156], ["Ga", 0.1667, 0.1667, 0.156], ["Ga", 0.3333, 0.5, 0.156], ["Ga", 0.5, 0.8333, 0.156], ["Ga", 0.5, 0.3333, 0.156], ["Ga", 0.6667, 0.6667, 0.156], ["Ga", 0.8333, 1.0, 0.156], ["Ga", 0.6667, 0.1667, 0.156], ["Ga", 0.8333, 0.5, 0.156], ["Ga", 0.0, 0.8333, 0.156], ["Ga", 1.0, 0.3333, 0.156], ["N", 0.0, 0.5, 0.1688], ["N", 0.1667, 0.8333, 0.1688], ["N", 0.0, 0.0, 0.1688], ["N", 0.1667, 0.3333, 0.1688], ["N", 0.3333, 0.6667, 0.1688], ["N", 0.3333, 0.1667, 0.1688], ["N", 0.5, 0.5, 0.1688], ["N", 0.6667, 0.8333, 0.1688], ["N", 0.5, 0.0, 0.1688], ["N", 0.6667, 0.3333, 0.1688], ["N", 0.8333, 0.6667, 0.1688], ["N", 0.8333, 0.1667, 0.1688], ["Ga", 0.0, 0.5, 0.208], ["Ga", 0.1667, 0.8333, 0.208], ["Ga", 0.0, 0.0, 0.208], ["Ga", 0.1667, 0.3333, 0.208], ["Ga", 0.3333, 0.6667, 0.208], ["Ga", 0.3333, 0.1667, 0.208], ["Ga", 0.5, 0.5, 0.208], ["Ga", 0.6667, 0.8333, 0.208], ["Ga", 0.5, 0.0, 0.208], ["Ga", 0.6667, 0.3333, 0.208], ["Ga", 0.8333, 0.6667, 0.208], ["Ga", 0.8333, 0.1667, 0.208], ["N", 0.1667, 0.6667, 0.2208], ["N", 0.3333, 1.0, 0.2208], ["N", 0.1667, 0.1667, 0.2208], ["N", 0.3333, 0.5, 0.2208], ["N", 0.5, 0.8333, 0.2208], ["N", 0.5, 0.3333, 0.2208], ["N", 0.6667, 0.6667, 0.2208], ["N", 0.8333, 1.0, 0.2208], ["N", 0.6667, 0.1667, 0.2208], ["N", 0.8333, 0.5, 0.2208], ["N", 0.0, 0.8333, 0.2208], ["N", 1.0, 0.3333, 0.2208], ["H", 0.3333, 1.0, 0.2412], ["H", 0.1667, 0.1667, 0.2412], ["H", 0.3333, 0.5, 0.2412], ["H", 0.5, 0.8333, 0.2412], ["H", 0.6667, 0.6667, 0.2412], ["H", 0.6667, 0.1667, 0.2412], ["H", 0.8333, 0.5, 0.2412], ["H", 0.0, 0.8333, 0.2412], ["H", 1.0, 0.3333, 0.2412], ["O", 0.8678, 0.2181, 0.5967], ["Y", 0.0685, 0.4038, 0.713], ["O", 0.6514, 0.0728, 0.7712], ["O", 0.0374, 0.5585, 0.9649], ["O", 0.7271, 0.2556, 0.811], ["O", 0.6435, 0.1764, 0.9278], ["O", 0.5587, 0.7097, 0.7279], ["O", 0.9876, 0.4914, 0.5972], ["O", 0.1904, 0.8226, 0.5979], ["O", 0.5093, 0.9684, 0.5977], ["O", 0.2548, 0.1544, 0.6001], ["O", 0.3189, 0.4844, 0.8117], ["O", 0.4832, 0.4622, 0.7111], ["P", 0.7182, 0.3154, 0.9466], ["O", 0.15, 0.7642, 0.6464], ["Y", 0.2565, 0.8127, 0.8912], ["O", 0.3825, 0.4451, 0.7646], ["O", 0.4343, 0.9027, 0.7445], ["P", 0.8952, 0.7304, 0.7061], ["O", 0.9959, 0.3561, 0.639], ["O", 0.7451, 0.4301, 0.9268], ["O", 0.5877, 0.951, 0.8225], ["O", 0.1747, 0.0818, 0.6799], ["O", 0.8542, 0.7186, 0.9618], ["P", 0.4484, 0.5902, 0.7142], ["P", 0.0904, 0.1422, 0.6715], ["P", 0.5125, 0.0869, 0.6149], ["O", 0.4255, 0.1803, 0.8382], ["O", 0.7312, 0.4062, 0.6021], ["O", 0.4418, 0.618, 0.8508], ["O", 0.4575, 0.6264, 0.6814], ["P", 0.7496, 0.9414, 0.9478], ["P", 0.4489, 0.3249, 0.8283], ["O", 0.9268, 0.0231, 0.6674], ["P", 0.5431, 0.7533, 0.6635], ["O", 0.992, 0.0256, 0.5974], ["O", 0.5532, 0.0753, 0.863], ["O", 0.6081, 0.1499, 0.7274], ["O", 0.5324, 0.2734, 0.8828], ["P", 0.8137, 0.9383, 0.6896], ["O", 0.2092, 0.3435, 0.9623], ["P", 0.4539, 0.1379, 0.8675], ["O", 0.8436, 0.3558, 0.7134], ["P", 0.5084, 0.0453, 0.7544], ["O", 0.5837, 0.8575, 0.8691], ["O", 0.8958, 0.6632, 0.5962], ["O", 0.3599, 0.8357, 0.8517], ["P", 0.5525, 0.0175, 0.9348], ["O", 0.9874, 0.7179, 0.7248], ["P", 0.7509, 0.2149, 0.785], ["O", 0.3146, 0.0317, 0.8782], ["P", 0.3405, 0.3392, 0.9531], ["O", 0.836, 0.0796, 0.9618], ["O", 0.1795, 0.4398, 0.856], ["P", 0.8718, 0.5275, 0.6088], ["O", 0.0556, 0.5674, 0.6794], ["O", 0.3294, 0.2033, 0.9641], ["O", 0.1067, 0.9451, 0.6292], ["O", 0.6256, 0.4065, 0.6773], ["P", 0.5189, 0.668, 0.6069], ["O", 0.03, 0.9754, 0.9643], ["O", 0.1646, 0.6746, 0.9241], ["O", 0.4939, 0.1783, 0.5924], ["Y", 0.5744, 0.4529, 0.907], ["P", 0.9492, 0.8516, 0.9449], ["O", 0.2943, 0.5217, 0.7177], ["P", 0.7208, 0.3012, 0.7316], ["O", 0.1402, 0.28, 0.7855], ["O", 0.8302, 0.3108, 0.9629], ["O", 0.6539, 0.8215, 0.9659], ["O", 0.0746, 0.4399, 0.7586], ["P", 0.0322, 0.2915, 0.7653], ["O", 0.3554, 0.9993, 0.6312], ["O", 0.5792, 0.6457, 0.8919], ["O", 0.8914, 0.8699, 0.7055], ["O", 0.4278, 0.9509, 0.9177], ["P", 0.3103, 0.473, 0.8435], ["O", 0.4987, 0.8535, 0.6577], ["O", 0.0974, 0.2704, 0.6823], ["O", 0.9054, 0.5551, 0.6392], ["O", 0.454, 0.1275, 0.7675], ["O", 0.3655, 0.3484, 0.9231], ["P", 0.0144, 0.6464, 0.6623], ["O", 0.6502, 0.7991, 0.5966], ["O", 0.3596, 0.3608, 0.8497], ["O", 0.3845, 0.6674, 0.5985], ["P", 0.4919, 0.7009, 0.879], ["O", 0.1158, 0.1733, 0.6379], ["P", 0.1746, 0.6796, 0.9539], ["O", 0.3439, 0.2758, 0.8035], ["O", 0.3015, 0.6674, 0.9642], ["O", 0.7033, 0.8123, 0.6714], ["O", 0.1315, 0.3651, 0.5962], ["O", 0.9415, 0.7227, 0.6743], ["P", 0.3036, 0.3782, 0.7884], ["O", 0.4747, 0.471, 0.9643], ["O", 0.5288, 0.0, 0.9645], ["O", 0.023, 0.8354, 0.9221], ["P", 0.6187, 0.4604, 0.7034], ["O", 0.737, 0.6225, 0.7064], ["O", 0.0184, 0.2147, 0.7396], ["P", 0.2068, 0.8845, 0.6253], ["O", 0.6191, 0.1592, 0.6348], ["O", 0.1923, 0.8195, 0.9652], ["P", 0.9966, 0.3363, 0.6105], ["O", 0.605, 0.3019, 0.9662], ["O", 0.5135, 0.5336, 0.5969], ["P", 0.1197, 0.0826, 0.6154], ["O", 0.5359, 0.6626, 0.6373], ["O", 0.6475, 0.3944, 0.7289], ["O", 0.8372, 0.895, 0.9311], ["O", 0.7689, 0.3273, 0.7616], ["O", 0.5894, 0.4408, 0.8248], ["O", 0.7655, 0.0135, 0.7058], ["P", 0.5161, 0.9254, 0.8479], ["O", 0.6523, 0.9569, 0.9264], ["O", 0.8988, 0.2189, 0.7836], ["O", 0.3711, 0.6859, 0.8948]]}, "definitions": "The barrier for holes is the channel's valence edge less the insulator's, and that for electrons is the insulator's conduction edge less the channel's. By our own rule, the glass's valence edge passes over one filled level for every 20 anions, which in oxides usually puts it 0.2 to 0.7 eV under the highest, and with nitrogen can put it further. Its conduction edge passes over up to as many empty levels that are spread over fewer than ten atoms.", "run_times": ["r²SCAN and HSE06 on the channel's crystal (4 atoms): 11 s on 16 vCPUs (Intel Xeon).", "melt, quench and vibrations of the glass with PET-MAD, 6 runs (109 atoms): 833 to 933 s each on 4 vCPUs (Intel Xeon).", "r²SCAN relaxation of the glass in the DFT code, 6 runs (109 atoms): 561 to 1,799 s each on 16 vCPUs (AMD EPYC, Intel Xeon).", "levels of the glass in the DFT code, once with HSE06 and twice with dielectric-dependent PBE0, 6 runs (109 atoms): 258 to 382 s each on 16 vCPUs (AMD EPYC, Intel Xeon).", "melt and quench of the insulator on the channel with PET-MAD, 10 runs (286 atoms): 1,004 to 1,960 s each on 16 vCPUs (AMD EPYC, Intel Xeon).", "r²SCAN relaxation of the stack in the DFT code, 10 runs (376 atoms): 551 to 1,233 s each on 16 vCPUs (AMD EPYC, Intel Xeon)."]}